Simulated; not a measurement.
{"formula": "AgAu2GaTe4", "space_group": "I-42m", "property": "plasma frequency and Fermi velocity", "method": {"name": "r²SCAN+rVV10", "program": "The DFT code and BoltzTraP2 26.3.1", "known_error": "In our tests on 28 metals, its plasma frequencies missed the measured ones by 13% in the median and were mostly too high, most of all in the magnets Fe and FeSn, at 1.7 and 2.6 times the measured."}, "notes": ["BoltzTraP2 interpolated the bands from 288 irreducible k-points. The sums over the Fermi surface are at 300 K, without spin–orbit coupling. The plasma frequency is Drude's, unscreened. All electrons are taken to have one mean free path λ, which isn't calculated. Correlations that make electrons heavier are left out."], "values": {"plasma_frequency_eV": 3.51, "rms_fermi_velocity_1e5_m_per_s": 4.98, "resistivity_times_mean_free_path_1e-16_ohm_m2": 22.1, "lowest_plasma_frequency_eV": 3.28, "highest_plasma_frequency_eV": 3.61, "resistivity_times_mean_free_path_along_best_axis_1e-16_ohm_m2": 20.3, "resistivity_times_mean_free_path_along_worst_axis_1e-16_ohm_m2": 26.7}, "structure": {"cell": {"a": 6.175, "c": 12.471}, "sites": [["Ag", "2a", 0, 0, 0], ["Au", "4d", 0, 0.5, 0.25], ["Ga", "2b", 0, 0, 0.5], ["Te", "8i", 0.2436, 0.2436, 0.3758]], "relaxed_in": "r²SCAN+rVV10", "starting_structure": "a calculated one from the Alexandria database"}, "ground_state": {"method": "r²SCAN+rVV10", "program": "dft", "energy_above_hull_meV_per_atom": 101, "magnetic_order": "none"}, "notes_on_the_results": {"notes": ["The plasma frequency is 3.61 eV in the ab plane and 3.28 along c, with a root mean square of 3.51. On their own k-mesh, these sums have 0.56 states per eV and atom at the Fermi level.", "The resistivity times λ is 20.3 × 10⁻¹⁶ Ω m² in the ab plane and 26.7 along c, with a harmonic mean of 22.1."]}, "run_times": {"this_property": ["r²SCAN+rVV10 single point with band energies (8 atoms, 200 k-points, bands at 46 k-points): 22 s on 4 vCPUs (AMD EPYC).", "r²SCAN+rVV10 single point with band energies, 4 runs (8 atoms, 200 k-points): from 8 s (bands at 89 k-points) to 39 s (bands at 320 k-points) on 16 vCPUs (AMD EPYC), summing to 1.8 min.", "BoltzTraP2, band interpolation and Boltzmann transport, 3 runs (8 atoms, 3 bands): from 4 s (89 irreducible k-points) to 5 s (46 irreducible k-points) on 4 vCPUs (AMD EPYC), summing to 13 s.", "Together these used 32 vCPU-minutes."]}}